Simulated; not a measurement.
{"formula": "K2AgIn3Se6", "space_group": "C2/c", "property": "the gap in a hybrid whose share of exact exchange follows the crystal's screening", "method": {"name": "a dielectric-dependent hybrid, starting from the crystal as relaxed in r²SCAN+rVV10", "program": "dft", "run_in": "DD-r²SCANH with spin–orbit coupling", "in_general": "DD-r²SCANH is r²SCAN with a share 1/ε∞ of exact exchange at every range. Elements beyond Ni bring spin–orbit coupling, except beside some lanthanides. Zero-point motion, narrowing wide gaps by up to 1 eV, is omitted. Allowing for both, over 39 solids (Riemelmoser et al., 2026, Nat. Commun. 17, 8323) its mean error was 0.1 eV for gaps under 4.5 eV and 0.4 above. HSE06 rivals it only below 2 eV. The DFT code gives the permittivity and the levels, and our own scripts find the band edges among them.", "caveats": ["This hybrid has no fitted number, but its authors chose r²SCAN as its base by agreement with measured band gaps, and this crystal may have been among those compared."]}, "values": {"band_gap_by_DD-r²SCANH_in_eV": 2.57, "excess_of_the_least_direct_gap_over_the_band_gap_by_DD-r²SCANH_in_eV": 0, "electronic_permittivity_by_r²SCAN": 5.32}, "structure": {"cell": {"a": 11.674, "b": 11.668, "c": 21.268, "beta": 98.1}, "sites": [["K", "8f", 0.07, 0.1775, 0.0837], ["K", "8f", 0.1545, 0.4504, 0.4163], ["Ag", "4e", 0, 0.0628, 0.25], ["Ag", "4e", 0, 0.5667, 0.25], ["In", "8f", 0.0355, 0.1845, 0.8901], ["In", "8f", 0.2132, 0.4364, 0.6107], ["In", "8f", 0.247, 0.186, 0.75], ["Se", "8f", 0.046, 0.3345, 0.5375], ["Se", "8f", 0.0995, 0.4258, 0.1743], ["Se", "8f", 0.118, 0.0531, 0.6736], ["Se", "8f", 0.1396, 0.2018, 0.3262], ["Se", "8f", 0.1565, 0.0363, 0.9628], ["Se", "8f", 0.1563, 0.317, 0.8267]], "relaxed_in": "r²SCAN+rVV10", "starting_structure": "a calculated one from the Materials Project"}, "notes_on_the_results": {"notes": ["The DFT code calculated the crystal as relaxed in r²SCAN+rVV10, with no atom moved, in the dielectric-dependent hybrid DD-r²SCANH, which here is r²SCAN with 18.8% exact exchange at every range.", "That share is the inverse of the electronic permittivity, which by perturbation theory in r²SCAN is 5.32, the mean of the principal values 4.90, 5.52 and 5.55.", "Band gap in DD-r²SCANH, with spin–orbit coupling: 2.57 eV, direct, at Γ. Without the coupling the band gap is 2.68 eV."]}, "run_times": {"this_calculation": ["r²SCAN DFPT permittivity and Born charges with their ground state (48 atoms, 16 k-points, further k-points of its own for the field's response): 4.8 min on 16 vCPUs (AMD EPYC).", "r²SCAN-based global hybrid single point (48 atoms, 4 k-points): 6.0 min on 32 vCPUs (AMD EPYC).", "r²SCAN+SOC single point with band energies (48 atoms, 9 k-points, with a search for the band edges over many further k-points): 2.0 min on 16 vCPUs (AMD EPYC).", "r²SCAN-based global hybrid+SOC single point (48 atoms, 4 k-points): 2.1 h on 32 vCPUs (Intel Xeon).", "Together these used 74 vCPU-hours."]}}